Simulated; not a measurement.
{"formula": "ScCo2ZnGe2", "space_group": "P-3m1", "property": "magnetic ground state among collinear orders", "method": {"name": "r²SCAN", "program": "dft", "known_error": "On metals of V to Ni other than oxides and halides in our tests, it told rightly whether a magnet has a net moment or is an antiferromagnet in 82 of 96, made strong magnets' net moments 14% too large on average, and gave moments to 13 of 22 that have no magnetic order. Its competing phases and elements may have used any of our builds. Put on one zero, their energies agreed within 0.13 meV per atom in nine of ten, but about one magnetic run in fifty ended in another state."}, "notes": ["The moments are spins alone, and a site's is that within a sphere whose radius is about 0.4 of its atom's shortest bond.", "r²SCAN puts the magnetic metals Cr, Fe and Co too low in energy beside many of their compounds, so one that has been made can seem unstable, most of all where that element is among its competing phases.", "Plain r²SCAN's moments in the antiferromagnetic metals that we tested were about right where the measured ones are large, but 1 to 2 μB too high where those are about 2 μB or less. Plain r²SCAN also gives moments, small or large, to many metals that have no magnetic order."], "caution": "Some of these results are doubtful; see the notes after them.", "structure": {"cell": {"a": 3.984, "c": 6.277}, "sites": [["Sc", "1a", 0, 0, 0], ["Co", "2d", "1/3", "2/3", 0.3549], ["Zn", "1b", 0, 0, 0.5], ["Ge", "2d", "1/3", "2/3", 0.7421]], "relaxed_in": "r²SCAN", "starting_structure": "a calculated one from the Alexandria database"}, "values": {"magnetic_order": "antiferromagnetic", "kind_of_order_is_decided_in_this_method": false, "net_moment_μB_per_formula_unit": 0.0, "site_moments_μB": {"Co": [0.74, -0.74]}, "list_of_orders": [{"order": "the ground state's order (spins opposed in 1/3 of the Co–Co pairs at 2.91 Å, all at 4.92 Å and 2/3 at 5.03 Å)", "energy_meV_per_magnetic_atom": -9.7}, {"order": "spins opposed in 1/3 of the Co–Co pairs at 2.91 Å, all at 4.92 Å and 1/3 at 5.03 Å", "energy_meV_per_magnetic_atom": -8.4}, {"order": "spins opposed in 2/3 of the Co–Co pairs at 2.91 Å, none at 4.92 Å and 1/3 at 5.03 Å", "energy_meV_per_magnetic_atom": -7.2}, {"order": "spins opposed in 1/3 of the Co–Co pairs at 2.91 Å, 2/3 at 4.92 Å and 1/3 at 5.03 Å", "energy_meV_per_magnetic_atom": -6.1}, {"order": "no moments", "energy_meV_per_magnetic_atom": 0}]}, "ground_state": {"method": "r²SCAN", "program": "dft", "energy_above_hull_meV_per_atom": 54}, "notes_on_the_results": {"notes": ["By their coarse meshes of k-points, the list's energies can be several meV off.", "The magnetic order is undecided, since the lowest states are too close to rank with confidence. One of them has a net moment of 1.5 μB per formula unit, and the values are for another. Spins are opposed in 1/3 of the Co–Co pairs at 2.93 Å and in 2/3 at 3.98 Å. The spins form alternating (011) layers, 3.0 Å apart. DFT often gives a metal weak moments that the real one lacks, so this one's may not be real.", "This is the lowest state found from ten collinear starts. The list's distances and energies, per Co, are from rougher runs with fewer k-points, on the structure relaxed from parallel spins. With the two compared states relaxed and with the full k-points, this state lies 2.8 meV per Co below parallel spins. The list leaves out further states, from −3.9 up."]}}